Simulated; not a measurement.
{"formula": "Fr2MnH5", "space_group": "I4mm", "property": "magnetocrystalline anisotropy and orbital moments", "method": {"name": "r²SCAN with spin–orbit coupling, in the projected form, by second variation", "program": "dft", "known_error": "Our tests hardly cover such a crystal, and so don't give its error. r²SCAN has no unique form for spins that can tilt. On 60 random magnets with small cells, in the DFT code but with older PAW data and coarser k-meshes, the spin–orbit part in its multicollinear form, which we trust less, differed from the projected form's by a median of 21%, and had the other sign for 6. In the projected form, second variation came within 10% of self-consistent runs for 56 of the 58 of those that had both."}, "notes": ["In the calculated order, spins are opposed in half of the Mn–Mn pairs at 6.46 Å and in all at 6.55 Å. The real crystal's pattern can be another.", "With so heavy an element, second variation can be a third off a self-consistent result.", "None of the insulators with first-row d³ or high-spin d⁵ ions that we set against measurement had a measured anisotropy over 0.3 meV per magnetic atom. Where the calculated one was larger, PBE and r²SCAN have differed by as much as a factor of two or three.", "The anisotropy is for 0 K, and includes the dipolar energy. We haven't tested the orbital moments against measurements.", "An element's sites are numbered as they come in the structure.", "The remaining notes are on the crystal's structure and ground state.", "Nearly all the compounds of Fr from which the hull is built are copies of like elements' compounds, so a missing competing phase is likelier than usual.", "r²SCAN can choose the wrong magnetic order, or give one to a crystal that really has none."], "caution": "Some of these results are doubtful; see the notes after them.", "structure": {"cell": {"a": 6.545, "c": 9.006}, "sites": [["Fr", "4b", 0, 0.5, 0], ["Mn", "2a", 0, 0, 0.2243], ["H", "2a", 0, 0, 0.0303], ["H", "8c", 0.1774, 0.1774, 0.26]], "relaxed_in": "r²SCAN", "starting_structure": "a guess, made by putting other elements into another crystal's structure, with its cell estimated from like compounds, by learned potentials and a fit to DFT's volumes"}, "values": {"anisotropy_constant_MJ_per_m3": 0.47, "anisotropy_energy_meV_per_magnetic_atom": 0.57, "easy_axis": "c", "hard_axis": "[110]", "direction_is_clear_of_the_known_error": null, "orbital_moments_μB": {"spins along c": {"Mn": -0.008}, "spins along [1 −1 0]": {"Mn": -0.003}}}, "ground_state": {"method": "r²SCAN", "program": "dft", "energy_above_hull_meV_per_atom": 11, "magnetic_order": "antiferromagnetic"}, "notes_on_the_results": {"notes": ["These values may be far off, even in sign, since it is an insulator whose Mn has 4 of one spin's d orbitals, and none of the other's, over 80% full.", "Spin–orbit coupling is added to the collinear state by second variation. In r²SCAN the spin moments within atomic spheres are Mn ±2.83, H2 ±0.04 μB. Without spin–orbit coupling, and on a rough k-mesh, the gap is about 2.2 eV.", "The easiest direction comes out as c. Spins along [1 −1 0] cost 0.57 meV per magnetic atom more, and along [110], the hardest, 0.64. The barrier between the first two is K = 0.47 MJ/m³. The order has less symmetry than the crystal, and this is for the domain whose spins are reversed by the shortest step along [1 −1 1] and kept by that along [111].", "In meV per magnetic atom, the energy along [1 −1 0] less that along c is made of +0.56 from spin–orbit coupling in second variation and +0.01 from the dipolar fields between the atoms (without a sample's shape). Half the change in each element's spin–orbit energy is Fr +0.07, Mn +0.49, H +0.00. That splits what two elements cause together equally between them, and would add up to the first part if second order were exact.", "Orbital moments are means over a site's atoms, projected on orthogonalised (Löwdin) atomic orbitals, in second variation, and positive where parallel to the atom's spin.", "The dipolar part is summed over the spin density of the run without spin–orbit coupling. It leaves out each atom's field on itself, taking an atom to be all the points that lie nearest to it. With touching spheres as the atoms, it would be +0.05 meV per magnetic atom, in place of +0.01.", "In its projected form, r²SCAN sees the spin density only along the direction that is being tested, so a tilt of the spins away from that direction has no exchange field.", "The finest k-mesh has 256 points, with a smearing of 0.05 eV. The directions are compared by their free energies at that smearing. The PAW data and the cutoff, of 561 eV, are the defaults of the DFT code.", "The remaining notes are on the crystal's structure and ground state.", "Without a U, the gap in r²SCAN of a compound with moments on an open d shell can be several times too narrow."]}, "run_times": {"this_property": ["r²SCAN single point (16 atoms, 32 k-points, spin-polarised): 17 s on 4 vCPUs (Intel Xeon).", "NumPy and SciPy, dipolar sum over the spin density: 11 s on 4 vCPUs (Intel Xeon).", "r²SCAN single point with force-theorem magnetic anisotropy, continued from the converged state, 2 runs (16 atoms, 32 k-points, spin-polarised): 62 s and 2.5 min (256-point k-mesh for the non-self-consistent bands) on 4 vCPUs (Intel Xeon).", "Together these used 16 vCPU-minutes."]}}